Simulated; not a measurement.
{"formula": "Ba4Co3NbO12", "space_group": "P1", "property": "Bader charges", "method": {"name": "r²SCAN+U (U = 2.3 eV on Co), with Bader's analysis of the density", "program": "our DFT code", "known_error": "In our tests on over 100 crystals, our DFT code's and VASP's mean charges of an element differed by 0.01 e in the median, and by about 0.3 e at most, in perchlorates, where our DFT code's match a calculation with all the electrons."}, "notes": ["Sites are numbered by element in the order of the structure's list, and are given only where an element's atoms differ by 0.05 e or more.", "A Bader charge is not an oxidation state: in a salt it's usually smaller, and in an alloy it also counts how the atoms share the space.", "Our own script averages the atoms' charges, and gives any maximum of the density on a bond between two like atoms of a non-metal or metalloid to those atoms.", "The remaining notes are on the crystal's structure and ground state.", "In our tests on oxides, the gap in r²SCAN with a U missed measured ones by 0.5 eV on average, and was about as often too wide as too narrow.", "r²SCAN+U can choose the wrong magnetic order, or give one to a crystal that really has none.", "With a U, an order of the d orbitals can distort a crystal far more than it really does."], "values": {"mean_charges_e": {"Ba": 1.61, "Co": 1.59, "Nb": 2.79, "O": -1.17}, "charges_of_unlike_sites_e": {"Co1": 1.66, "Co2": 1.61, "Co3": 1.51, "O1": -1.08, "O2": -1.24, "O3": -1.23, "O4": -1.25, "O5": -1.11, "O6": -1.11, "O7": -1.07, "O8": -1.07, "O9": -1.23, "O10": -1.25, "O11": -1.26, "O12": -1.13}, "mean_basin_volumes_Å3": {"Ba": 21.3, "Co": 6.9, "Nb": 8.9, "O": 11.9}}, "structure": {"cell": {"a": 5.66, "b": 5.664, "c": 9.822, "alpha": 73.47, "beta": 89.92, "gamma": 60.08}, "sites": [["Ba", "1a", 0, 0, 0], ["Ba", "1a", 0.1548, 0.6912, 0.4669], ["Ba", "1a", 0.5828, 0.8343, 0.7511], ["Ba", "1a", 0.7429, 0.517, 0.2251], ["Co", "1a", 0.2805, 0.4366, 0.847], ["Co", "1a", 0.3731, 0.2558, 0.1128], ["Co", "1a", 0.461, 0.0816, 0.377], ["Nb", "1a", 0.8696, 0.261, 0.6086], ["O", "1a", 0.0349, 0.4954, 0.9772], ["O", "1a", 0.0762, 0.8477, 0.734], ["O", "1a", 0.0808, 0.3484, 0.7368], ["O", "1a", 0.1596, 0.1786, 0.4912], ["O", "1a", 0.2703, 0.0256, 0.2412], ["O", "1a", 0.2714, 0.4618, 0.2393], ["O", "1a", 0.4698, 0.4933, 0.9791], ["O", "1a", 0.472, 0.0557, 0.9826], ["O", "1a", 0.5708, 0.3488, 0.7377], ["O", "1a", 0.6618, 0.1775, 0.4924], ["O", "1a", 0.6634, 0.673, 0.4939], ["O", "1a", 0.7105, 0.0233, 0.2427]], "relaxed_in": "r²SCAN+U (U = 2.3 eV on Co)", "starting_structure": "a guess, made by putting other elements into another crystal's structure, and relaxing or resizing it with learned potentials"}, "ground_state": {"method": "r²SCAN+U", "program": "our DFT code", "energy_above_hull_meV_per_atom": 0, "magnetic_order": "antiferromagnetic"}, "notes_on_the_results": {"notes": ["The remaining notes are on the crystal's structure and ground state.", "The crystal's structure is within 0.1 Å of space group R3m.", "The crystal's relaxation began in space group R-3m with 20 atoms in the primitive cell, and didn't keep that symmetry."]}, "run_times": {"this_property": ["Our DFT code, r²SCAN+U single point with Bader charges (40 atoms, 84 k-points, spin-polarised): 10 min on 16 vCPUs (AMD EPYC)."]}}